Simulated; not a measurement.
{"film": "amorphous In–Zn oxide (In:Zn = 1:3)", "defect": "one added H", "method": "Plane-wave PAW DFT in VASP 6.6.1, with the potentials In_d, Ga_d_GW, Zn, O and H, at 450 eV, in a periodic amorphous cell of about 72 metal atoms, made self-consistent at the one k-point (¼, ¼, ¼). Each run begins with a rough one in PBEsol, which in a charged cell gives a BRMIX warning, as it starts from neutral atoms. Every run is a single point at a structure that r²SCAN relaxed in our DFT code, in a cell that a learned potential had quenched. A defect's structure is a minimum from a search about one site. It needn't be the lowest there, nor its charge the stable one. The cell has one defect for about 100 O, and a uniform background cancels any charge. Its O are matched to the perfect film's by the least movement, which also names any vacant site, and a distance from the defect is from the nearest of that site and its H. r²SCAN and LAK are meta-GGAs, and HSE06 is a screened hybrid. A quadrupole coupling, as NMR sees it, is C_Q = eQV_zz/h, where V_zz is the largest principal value in size of the electric field gradient at the nucleus, with the atoms at rest and no spin. η is that tensor's asymmetry, from 0 to 1, and near 1 the sign of C_Q means little. Q is 2.85783 for ²H, −25.58 for ¹⁷O, 772 for ¹¹⁵In, 107 for ⁷¹Ga and 122 for ⁶⁷Zn, in mb (Pyykkö, Mol. Phys. 116, 1328, 2018), the last good to 8%. The cores are frozen, so their polarisation is left out. The atoms described are any H, any hydroxyl's O, the nearest metal to any H on metal and, where electrons are trapped, the nearby metal or pair of metals whose spheres gain most s electrons in r²SCAN. Beside an H, those must also match the metals that hold the electrons in our DFT code. If that leaves no O or no metal, the most changed one is added, which is that within 4 Å whose 1s level the defect moves most, up or down. In, Ga and Zn count as bonded to O within 2.65, 2.35 and 2.5 Å, and to H within 2.45, 2.2 and 2.25, and H to O within 1.3.", "film's_making": "The film is modelled by 7 cubic, periodic and stoichiometric cells of 153 atoms, with no surface and no hydrogen of their own. A learned potential cooled each from a melt, at 30 K/ps from 1,900 to 700 K, at no pressure. Most compositions were cooled more slowly, but those like this one then tend to crystallise. 3 more of this film's cells were dropped for beginning to crystallise. r²SCAN relaxed the cells to zero pressure, though a cube keeps a shear stress of about 1 GPa, and aged them: it put a vacancy (neutral, and +2) or a proton at each O, or a hydride beside each metal atom, relaxed, undid that and relaxed again, and kept any form that was over 0.04 eV lower with no O–O or metal–metal bond. A wider search can still find lower ones. A sputtered or ALD film isn't made so, and its structure may differ.", "known_errors": "Against PySCF's r²SCAN with all electrons in 11 small molecules, the gradients at In, Ga and Zn were on average 10 to 12% too small with the usual potentials, and 2 to 4% with semicore ones, which free the next s and p shells. With either they were about 4% too small at O, and 3% too large at H. In four cells of amorphous InGaZnO₄, semicore potentials raised In's by 10%, Ga's by 9% and Zn's by 4%. No value here is corrected for that. In five defects' cells with the usual potentials, a cutoff of 600 eV or four k-points moved an element's in r²SCAN by under 1% on average. No larger cell was tried, and no second code has repeated a film.", "lab_check": "Against seven measured couplings of Zn, Ga and O in crystalline oxides and hydroxides, r²SCAN's median miss was 20%, which misses our bar of 15%, LAK's 20% and HSE06's 18%. r²SCAN's were 20 to 26% too small at three Ga, 43% at the one Zn, and up to 17% too large at three O. With semicore potentials, which we tried afterwards, its median miss was 18%. We found none at In or H, or in a film.", "series": "Quadrupole couplings: added H atoms in amorphous In–Zn oxide (In:Zn = 1:3)", "cell": {"name": "cell 2, site 113", "atoms_with_no_defect": "In18 Zn54 O81", "side_Å": 12.27, "film's_density_g/cm³": 6.03}, "charge": "−1", "hydrogen_is": "a hydroxyl", "atoms_within_4_Å_of_the_defect_or_described_below,_by_their_numbers_in_this_cell,_xyz_in_Å": "H 153: 0.00 0.00 0.00; O 136: -0.94 0.20 0.31; O 81: 1.31 -0.44 -0.58; Zn 38: 1.68 -1.05 1.19; Zn 70: -2.05 -0.86 -1.01; In 11: -1.51 2.20 -0.30; Zn 44: -1.81 -0.67 1.88; Zn 27: 2.24 1.06 -1.24; O 85: 0.06 2.51 1.18; O 124: -0.66 -0.87 -2.59; O 107: 0.75 -0.24 2.73; In 7: 1.04 -2.02 -1.97; O 140: -2.01 -2.25 0.61; Zn 42: -0.19 1.52 2.80; Zn 47: 0.06 0.84 -3.12; O 125: -3.09 0.78 -1.02; O 113: -0.70 2.39 -2.24; Zn 23: 2.02 2.64 1.48; O 73: 2.02 3.00 -1.02; O 127: 1.49 -2.97 1.87; O 151: 3.60 -0.81 1.54; In 6: -4.35 0.63 0.71", "about_this_form": ["In r²SCAN this form's highest filled level lies over the conduction edge or within 0.3 eV of it, so in a larger cell the band may take its electrons.", "Its H is bonded as at charge +1, and metals nearby trap the two further electrons. Except in Ga-rich films with no In, such forms nearly always lie over their site's form at +1 in HSE06, even with the Fermi level at the conduction edge."], "nuclei": [{"nucleus": "²H of atom 153", "is": "a hydroxyl's H", "neighbours_(and_how_many_O_each_metal_has)": "nearest O at 1.010 and 1.50 Å; its O has Zn at 2.00 Å (3 O), Zn at 2.02 Å (5 O), In at 2.16 Å (6 O)", "C_Q_MHz": {"r²SCAN": 0.168, "LAK": 0.163, "HSE06": 0.168}, "η": {"r²SCAN": 0.06, "LAK": 0.07, "HSE06": 0.07}}, {"nucleus": "¹⁷O of atom 136", "is": "a hydroxyl's O", "neighbours_(and_how_many_O_each_metal_has)": "Zn at 2.00 Å (3 O), Zn at 2.02 Å (5 O), In at 2.16 Å (6 O); H at 1.010 Å", "from_the_defect_Å": 1.01, "in_the_perfect_film": "Zn at 1.89 Å (4 O), Zn at 1.93 Å (4 O), In at 2.10 Å (6 O)", "moved_from_there_Å": 2.63, "in_the_perfect_film_in_r²SCAN": {"C_Q_MHz": 4.88, "η": 0.41}, "C_Q_MHz": {"r²SCAN": -3.81, "LAK": -4.06, "HSE06": -3.79}, "η": {"r²SCAN": 0.58, "LAK": 0.54, "HSE06": 0.61}}, {"nucleus": "¹¹⁵In of atom 6", "is": "a metal with a share of the trapped electrons", "neighbours": "O at 2.14, 2.20, 2.20, 2.23 and 2.31 Å; nearest metal Zn at 3.02 Å", "from_the_defect_Å": 4.45, "in_the_perfect_film": "O at 2.10, 2.19, 2.20, 2.22, 2.23 and 2.31 Å; nearest metal Zn at 3.00 Å", "moved_from_there_Å": 0.06, "s_electrons_gained_in_r²SCAN": 0.05, "in_the_perfect_film_in_r²SCAN": {"C_Q_MHz": 157, "η": 0.86}, "C_Q_MHz": {"r²SCAN": -144, "LAK": -140, "HSE06": -154}, "η": {"r²SCAN": 0.34, "LAK": 0.4, "HSE06": 0.38}}], "other_atoms_within_4_Å": {"columns": "the atom (and its neighbours), its distance from the defect in Å, C_Q in MHz in the perfect film in r²SCAN, the same here in r²SCAN, LAK and HSE06, and η here in r²SCAN", "rows": ["O 81 (InZn2) 1.50 3.51 4.03 3.85 4.20 0.27", "Zn 38 (4 O) 2.31 -18.3 -14.6 -14.9 -15.2 0.72", "Zn 70 (5 O, was 4 O) 2.45 18.1 15.0 15.2 15.2 0.97", "In 11 (6 O, was 5 O) 2.68 262 -102 -102 -107 0.80", "Zn 44 (3 O, was 4 O) 2.70 17.9 22.7 23.5 23.4 0.34", "Zn 27 (4 O) 2.77 28.6 26.9 27.4 27.5 0.61", "O 85 (InZn3) 2.77 3.33 3.16 3.04 3.24 0.28", "O 124 (In2Zn2) 2.81 -1.58 1.92 1.75 2.04 0.60", "O 107 (In2Zn2, was In2Zn3) 2.84 -2.44 -1.40 -1.33 -1.43 0.47", "In 7 (5 O) 3.01 100 -97 -95 -103 0.84", "O 140 (Zn4) 3.08 5.19 4.73 4.45 4.94 0.53", "Zn 42 (4 O) 3.19 -27.8 -24.6 -25.0 -25.9 0.61", "Zn 47 (4 O) 3.23 18.4 18.1 18.5 18.5 0.73", "O 125 (In2Zn2) 3.35 2.54 -1.76 -1.66 -1.74 0.91", "O 113 (In2Zn2) 3.35 2.31 2.10 1.98 2.25 0.19", "Zn 23 (4 O, was 5 O) 3.64 -16.8 -20.6 -21.1 -21.9 0.50", "O 73 (InZn3, was InZn4) 3.76 3.36 -3.06 2.95 -3.18 0.99", "O 127 (In2Zn2) 3.82 -1.90 -1.80 -1.56 -2.08 0.91", "O 151 (InZn3) 4.00 3.06 3.26 3.10 3.40 0.18"]}, "run_times": ["r²SCAN ground state, with core levels and field gradients, in VASP, 2 runs (153 to 154 atoms): 330 to 766 s each on 16 vCPUs (AMD EPYC, Intel Xeon).", "LAK ground state, with core levels and field gradients, in VASP (154 atoms): 596 s on 16 vCPUs (AMD EPYC).", "HSE06 ground state, with core levels and field gradients, in VASP (154 atoms): 3,004 s on 16 vCPUs (AMD EPYC)."]}